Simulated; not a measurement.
{"material": "amorphous Ti₀.₈Ho₀.₂O₁.₉ on Si", "family": "amorphous insulators on silicon, germanium and other cubic channels", "design": {"channel": "Si", "host": "Ti", "guest": "Ho", "share": 0.2, "nitrogen": 0}, "what": "one cell of amorphous Ti₀.₈Ho₀.₂O₁.₉", "formula": "Ho8Ti32O76", "method": "Quenched from the melt with the learned potential PET-MAD, which also gave the vibrations, and relaxed with its cell in r²SCAN (our DFT code). The gap with vibrations is from one snapshot, so its difference from the gap at rest is noisy. A gap is at Γ. It passes over one filled level for every 20 anions, and up to as many empty ones that are spread over fewer than ten atoms. The number of empty levels that are passed over is 1 in r²SCAN, 1 in HSE06, and in dielectric-dependent PBE0 1 at rest and 0 in the snapshot. So those four gaps may not all end on the same level. With no empty level passed over in each, and the same filled ones, the gaps would be 3.36, 4.59, 4.99 and 4.78 eV. Our DFT code is version 0.2.0, and VASP is version 6.6.1, in our patched build r10. PET-MAD gives forces in two ways, as the gradient of its energy and by a quicker direct prediction, which needn't agree with it. This cell was quenched with the gradient, and the glasses in the method's own check against measurements with the direct forces. The optical permittivity is from r²SCAN in VASP.", "check_against_measurements": {"summary": "This method failed its check, against internal photoemission from one group on 12 channels and photoemission from seven groups on silicon. Between channels, a change in the insulator's conduction edge over the channel's valence edge was 0.68 eV off (root mean square), where 0.5 was allowed and predicting no change gives 0.70. A change of insulator was 0.69 eV off for electrons, against 0.64, and 0.87 for holes, against 0.92. Without silica, both were about twice as far off as predicting no change. Against internal photoemission, the conduction edges of insulators other than silica lay 0.5 eV too low on silicon, on average, and 0.5 eV too high on germanium. Barriers for holes were 0.7 eV too high on average, and Al₂O₃'s and HfO₂'s on silicon 0.9 to 2.3 eV too high. Nine of the alloy channels weren't compared, SiGe among them. The channel's gap, which the barrier for electrons subtracts, is unchecked, as are the density, the permittivity and the bonds.", "properties": {}}, "known_limit": "Where our DFT code holds a lanthanide's 4f shell in the core, it uses pslibrary's PAW files with an added f projector. That projector was set by agreement with VASP, so a repeat in VASP isn't wholly independent.", "caveats": ["The learned potential treated Ho as Y. DFT has Ho with its 4f shell in the core, so the edges leave out any 4f levels.", "By our own rule, a cell is partly crystallised if its cations' strongest Bragg peak is over half a perfect crystal's. Glassy ones have 0.15 to 0.4 of it, and some lie between.", "The hybrid's gaps of these glasses can miss those of real films by about 2 eV either way. Silica's is 9.9 eV against a measured 8.9 (Afanas'ev and Stesmans, 2000)."], "quench_ps": 14.4, "partly_crystallised": false, "density_g_cm3": 4.566, "optical_permittivity_zz": 4.695, "gap_ev": {"r2scan": 3.487, "hse06": 4.702, "dielectric_dependent_pbe0": 5.107, "dielectric_dependent_pbe0_with_vibrations": 4.783}, "cations": {"Ho": {"anions_around": 7.375, "median_bond_angstrom": 2.31}, "Ti": {"anions_around": 5.406, "median_bond_angstrom": 1.923}}, "largest_force_left_ev_angstrom": 0.091, "structure_from_learned_potential": {"lattice_angstrom": [[11.436, 0.0, 0.0], [0.0, 11.436, 0.0], [0.0, 0.0, 11.436]], "sites_fractional": [["O", 0.2412, 0.7097, 0.0073], ["Ti", 0.4152, 0.1028, 0.5143], ["O", 0.0981, 0.8163, 0.6297], ["Ti", 0.4116, 0.1751, 0.7674], ["Ti", 0.9567, 0.4394, 0.1603], ["O", 0.5508, 0.2395, 0.7966], ["O", 0.9609, 0.4389, 0.829], ["Ti", 0.5962, 0.657, 0.3564], ["Ho", 0.8638, 0.0924, 0.2828], ["O", 0.8266, 0.776, 0.6633], ["O", 0.816, 0.1743, 0.6048], ["O", 0.9472, 0.2866, 0.2438], ["O", 0.2946, 0.591, 0.2239], ["O", 0.6482, 0.8867, 0.5581], ["Ti", 0.7753, 0.2969, 0.5087], ["O", 0.8967, 0.3445, 0.0315], ["O", 0.7671, 0.9457, 0.949], ["Ti", 0.5201, 0.892, 0.6532], ["O", 0.2857, 0.723, 0.4442], ["O", 0.6743, 0.374, 0.6177], ["O", 0.6658, 0.6684, 0.2147], ["Ti", 0.1812, 0.2523, 0.6387], ["O", 0.8556, 0.8077, 0.1494], ["Ti", 0.9592, 0.1095, 0.6027], ["O", 0.3276, 0.1153, 0.3795], ["O", 0.0604, 0.0481, 0.2548], ["Ti", 0.7028, 0.5476, 0.5588], ["Ho", 0.0729, 0.5936, 0.9391], ["O", 0.1947, 0.9216, 0.4166], ["Ti", 0.9639, 0.7313, 0.2549], ["O", 0.3884, 0.6304, 0.8023], ["Ho", 0.7882, 0.6195, 0.8245], ["Ti", 0.2137, 0.7233, 0.1706], ["O", 0.8986, 0.5927, 0.2284], ["O", 0.0685, 0.4561, 0.3152], ["Ti", 0.4108, 0.4815, 0.1873], ["O", 0.9609, 0.739, 0.8527], ["O", 0.6248, 0.5804, 0.7056], ["O", 0.4424, 0.0379, 0.6878], ["O", 0.5378, 0.579, 0.5], ["Ti", 0.2812, 0.4962, 0.7689], ["O", 0.0231, 0.2367, 0.7116], ["Ti", 0.9698, 0.8484, 0.7204], ["O", 0.4666, 0.563, 0.0579], ["Ti", 0.3173, 0.2428, 0.2541], ["O", 0.2691, 0.4969, 0.9318], ["Ti", 0.0301, 0.3215, 0.3774], ["Ti", 0.6524, 0.3701, 0.2912], ["O", 0.3745, 0.3449, 0.1153], ["O", 0.7288, 0.4126, 0.1595], ["O", 0.1404, 0.5638, 0.7553], ["O", 0.8677, 0.5774, 0.0082], ["Ti", 0.4597, 0.6015, 0.6409], ["Ti", 0.6073, 0.8703, 0.9461], ["O", 0.4445, 0.761, 0.6373], ["O", 0.0742, 0.2176, 0.9551], ["O", 0.7281, 0.6883, 0.4575], ["O", 0.9142, 0.957, 0.5883], ["O", 0.5388, 0.4987, 0.2863], ["Ti", 0.3855, 0.6537, 0.9579], ["O", 0.1668, 0.2346, 0.3531], ["O", 0.5406, 0.2567, 0.2558], ["O", 0.8126, 0.2111, 0.8915], ["O", 0.0576, 0.746, 0.1065], ["O", 0.3478, 0.2195, 0.6139], ["O", 0.1426, 0.1067, 0.5718], ["O", 0.0834, 0.4615, 0.0805], ["O", 0.1475, 0.3685, 0.5404], ["O", 0.2439, 0.3257, 0.7763], ["Ti", 0.1078, 0.7638, 0.4815], ["Ti", 0.342, 0.8491, 0.3786], ["Ti", 0.7377, 0.3489, 0.0073], ["O", 0.5514, 0.0082, 0.0151], ["O", 0.9874, 0.9692, 0.813], ["O", 0.0851, 0.6125, 0.5142], ["O", 0.3929, 0.1159, 0.1486], ["O", 0.3193, 0.5387, 0.5989], ["O", 0.4534, 0.8055, 0.9757], ["Ho", 0.2338, 0.5265, 0.4162], ["Ti", 0.1416, 0.0784, 0.3978], ["Ti", 0.5996, 0.9655, 0.4061], ["Ti", 0.7632, 0.0914, 0.0073], ["O", 0.5943, 0.8784, 0.7932], ["O", 0.9207, 0.3616, 0.5004], ["O", 0.338, 0.1349, 0.8998], ["O", 0.1469, 0.9864, 0.033], ["O", 0.7446, 0.2379, 0.3642], ["O", 0.6933, 0.7257, 0.9695], ["O", 0.7204, 0.0757, 0.1623], ["O", 0.6879, 0.4432, 0.8854], ["O", 0.5123, 0.7886, 0.3595], ["O", 0.6435, 0.224, 0.034], ["O", 0.1178, 0.7084, 0.3057], ["Ti", 0.9565, 0.2837, 0.8709], ["Ho", 0.246, 0.3085, 0.9782], ["Ho", 0.0099, 0.4797, 0.6377], ["Ti", 0.5542, 0.1243, 0.1595], ["O", 0.5442, 0.0007, 0.2672], ["O", 0.9194, 0.0724, 0.0721], ["O", 0.5647, 0.1142, 0.4772], ["O", 0.3073, 0.8482, 0.2104], ["O", 0.3358, 0.3844, 0.3251], ["O", 0.1954, 0.2162, 0.1432], ["O", 0.9466, 0.7955, 0.4145], ["Ti", 0.0815, 0.112, 0.0968], ["Ho", 0.965, 0.8887, 0.9905], ["O", 0.4306, 0.9393, 0.491], ["O", 0.8373, 0.5527, 0.6414], ["Ho", 0.3519, 0.9731, 0.0331], ["Ti", 0.5956, 0.3897, 0.7575], ["Ti", 0.8062, 0.8359, 0.5163], ["Ti", 0.7755, 0.6736, 0.1025], ["O", 0.4519, 0.437, 0.735], ["O", 0.7176, 0.4492, 0.4212], ["O", 0.9793, 0.1383, 0.4407], ["O", 0.7605, 0.9546, 0.3874]]}, "structure_after_r2scan": {"lattice_angstrom": [[11.738, 0.008, -0.037], [0.008, 11.091, 0.12], [-0.037, 0.12, 11.363]], "sites_fractional": [["O", 0.2444, 0.7064, 0.0075], ["Ti", 0.4014, 0.0995, 0.5194], ["O", 0.0947, 0.8114, 0.6352], ["Ti", 0.4341, 0.1734, 0.7704], ["Ti", 0.9349, 0.4439, 0.1427], ["O", 0.5884, 0.1528, 0.7715], ["O", 0.9677, 0.4482, 0.8314], ["Ti", 0.5811, 0.6553, 0.3585], ["Ho", 0.8715, 0.1095, 0.2605], ["O", 0.8243, 0.7877, 0.6638], ["O", 0.7971, 0.1552, 0.5719], ["O", 0.9309, 0.3063, 0.2463], ["O", 0.2895, 0.5898, 0.2326], ["O", 0.6582, 0.9336, 0.5549], ["Ti", 0.7744, 0.3141, 0.5139], ["O", 0.8749, 0.3234, 0.0216], ["O", 0.7503, 0.9659, 0.9529], ["Ti", 0.5297, 0.9031, 0.6505], ["O", 0.2735, 0.7202, 0.4625], ["O", 0.6893, 0.3674, 0.641], ["O", 0.6596, 0.6816, 0.2192], ["Ti", 0.1791, 0.2461, 0.6356], ["O", 0.8556, 0.81, 0.1553], ["Ti", 0.9532, 0.1192, 0.5881], ["O", 0.2989, 0.1218, 0.3958], ["O", 0.0525, 0.0396, 0.2446], ["Ti", 0.7046, 0.5628, 0.5645], ["Ho", 0.0858, 0.5954, 0.9354], ["O", 0.1818, 0.9203, 0.4158], ["Ti", 0.9654, 0.7303, 0.2566], ["O", 0.4108, 0.601, 0.8061], ["Ho", 0.79, 0.6258, 0.8193], ["Ti", 0.2073, 0.7247, 0.1677], ["O", 0.8924, 0.5912, 0.232], ["O", 0.0828, 0.4687, 0.3206], ["Ti", 0.3991, 0.4754, 0.1994], ["O", 0.9558, 0.7303, 0.8554], ["O", 0.6308, 0.6131, 0.6997], ["O", 0.4268, 0.0226, 0.6807], ["O", 0.5408, 0.5728, 0.5046], ["Ti", 0.276, 0.4974, 0.7637], ["O", 0.0169, 0.2449, 0.7003], ["Ti", 0.9673, 0.8491, 0.7201], ["O", 0.4618, 0.5514, 0.0651], ["Ti", 0.3073, 0.2327, 0.2523], ["O", 0.2653, 0.4946, 0.9314], ["Ti", 0.0339, 0.3335, 0.3721], ["Ti", 0.645, 0.3738, 0.2909], ["O", 0.3447, 0.3432, 0.1222], ["O", 0.7251, 0.4324, 0.1678], ["O", 0.1467, 0.5766, 0.7492], ["O", 0.842, 0.5526, 0.0192], ["Ti", 0.4731, 0.6107, 0.6479], ["Ti", 0.6026, 0.8705, 0.9533], ["O", 0.4501, 0.7671, 0.6323], ["O", 0.0768, 0.2184, 0.9549], ["O", 0.7154, 0.7063, 0.4627], ["O", 0.9269, 0.9617, 0.5854], ["O", 0.5325, 0.5003, 0.2915], ["Ti", 0.3869, 0.6445, 0.961], ["O", 0.152, 0.2364, 0.309], ["O", 0.5511, 0.2704, 0.2223], ["O", 0.835, 0.1961, 0.8415], ["O", 0.0519, 0.7313, 0.1], ["O", 0.3366, 0.2115, 0.6295], ["O", 0.1287, 0.1049, 0.5674], ["O", 0.0644, 0.4575, 0.0738], ["O", 0.1469, 0.3617, 0.5276], ["O", 0.2173, 0.3367, 0.7714], ["Ti", 0.1075, 0.7615, 0.4863], ["Ti", 0.3356, 0.8454, 0.3828], ["Ti", 0.7345, 0.3916, 0.0082], ["O", 0.54, 0.9962, 0.051], ["O", 0.9776, 0.9672, 0.8176], ["O", 0.0888, 0.6031, 0.5157], ["O", 0.4071, 0.1017, 0.1983], ["O", 0.3411, 0.5165, 0.6104], ["O", 0.4564, 0.7964, 0.9756], ["Ho", 0.2411, 0.5211, 0.4293], ["Ti", 0.1331, 0.0763, 0.391], ["Ti", 0.6709, 0.0688, 0.4489], ["Ti", 0.7787, 0.1188, 0.9836], ["O", 0.5897, 0.8823, 0.7966], ["O", 0.9215, 0.3615, 0.502], ["O", 0.3576, 0.1381, 0.9052], ["O", 0.1317, 0.9593, 0.021], ["O", 0.7279, 0.2303, 0.3731], ["O", 0.7012, 0.7341, 0.9745], ["O", 0.7243, 0.1291, 0.1401], ["O", 0.6972, 0.4564, 0.8647], ["O", 0.4688, 0.7551, 0.3411], ["O", 0.6588, 0.2561, 0.9615], ["O", 0.1158, 0.7213, 0.305], ["Ti", 0.9625, 0.2844, 0.8622], ["Ho", 0.2493, 0.2955, 0.9654], ["Ho", 0.011, 0.4754, 0.6402], ["Ti", 0.5673, 0.104, 0.1809], ["O", 0.5974, 0.024, 0.3148], ["O", 0.9206, 0.0722, 0.0613], ["O", 0.5402, 0.1574, 0.5018], ["O", 0.2942, 0.8554, 0.2087], ["O", 0.3413, 0.3729, 0.3352], ["O", 0.2274, 0.1544, 0.1121], ["O", 0.9424, 0.786, 0.4179], ["Ti", 0.0849, 0.0918, 0.0845], ["Ho", 0.9512, 0.8805, 0.9892], ["O", 0.4216, 0.9382, 0.4794], ["O", 0.8416, 0.5546, 0.6395], ["Ho", 0.3458, 0.9893, 0.0568], ["Ti", 0.629, 0.3116, 0.7892], ["Ti", 0.81, 0.8451, 0.507], ["Ti", 0.7698, 0.6729, 0.1167], ["O", 0.477, 0.3398, 0.7868], ["O", 0.7136, 0.4532, 0.4281], ["O", 0.9805, 0.1459, 0.4258], ["O", 0.7991, 0.9791, 0.394]]}, "run_times": ["r²SCAN and HSE06 on the channel's crystal in our DFT code (8 atoms): 26 s on 16 vCPUs (Intel Xeon).", "melt and quench of the insulator on the channel with PET-MAD, 10 runs (220 atoms): 567 to 1,197 s each on 16 vCPUs (AMD EPYC, Intel Xeon).", "r²SCAN relaxation of the stack in our DFT code, 10 runs (220 atoms): 163 to 429 s each on 16 vCPUs (AMD EPYC, Intel Xeon).", "melt, quench and vibrations of the glass with PET-MAD, on its energy's gradient, 6 runs (116 atoms): 4,162 to 4,635 s each on 4 vCPUs (AMD EPYC).", "r²SCAN relaxation of the glass in our DFT code, 6 runs (116 atoms): 230 to 668 s each on 16 vCPUs (AMD EPYC, Intel Xeon).", "levels of the glass in our DFT code, once with HSE06 and twice with dielectric-dependent PBE0, 6 runs (116 atoms): 503 to 1,010 s each on 16 vCPUs (AMD EPYC, Intel Xeon)."]}